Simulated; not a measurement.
{"formula": "BaCaSiO4", "space_group": "P2_1/m", "property": "Bader charges", "method": {"name": "r²SCAN, with Bader's analysis of the density", "program": "our DFT code", "known_error": "In our tests on over 100 crystals, our DFT code's and VASP's mean charges of an element differed by 0.01 e in the median, and by about 0.3 e at most, in perchlorates, where our DFT code's match a calculation with all the electrons."}, "notes": ["A Bader charge is not an oxidation state: in a salt it's usually smaller, and in an alloy it also counts how the atoms share the space.", "Our own script averages the atoms' charges, and gives any maximum of the density on a bond between two like atoms of a non-metal or metalloid to those atoms.", "The remaining notes are on the crystal's structure and ground state.", "The gap in r²SCAN is typically 20 to 30% too narrow, by our tests."], "values": {"mean_charges_e": {"Ba": 1.63, "Ca": 1.6, "Si": 3.28, "O": -1.63}, "mean_basin_volumes_Å3": {"Ba": 24.6, "Ca": 11.9, "Si": 2.8, "O": 16.6}}, "structure": {"cell": {"a": 5.509, "b": 5.715, "c": 7.1, "beta": 108.7}, "sites": [["Ba", "2e", 0.1985, 0.25, 0.4242], ["Ca", "2e", 0.2996, 0.25, 0.9666], ["Si", "2e", 0.7393, 0.25, 0.8214], ["O", "2e", 0.9181, 0.25, 0.0525], ["O", "2e", 0.9212, 0.25, 0.6783], ["O", "4f", 0.4549, 0.5241, 0.2231]], "relaxed_in": "r²SCAN", "starting_structure": "a calculated one from the Alexandria database"}, "ground_state": {"method": "r²SCAN", "program": "our DFT code", "energy_above_hull_meV_per_atom": 50, "magnetic_order": "none"}, "run_times": {"this_property": ["Our DFT code, r²SCAN single point with Bader charges (14 atoms, 200 k-points): 10 s on 16 vCPUs (AMD EPYC)."]}}